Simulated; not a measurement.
{"material": "amorphous Al₀.₈Hf₀.₂O₁.₆ on monolayer WS₂", "family": "amorphous insulators on monolayer channels", "design": {"channel": "WS2", "host": "Al", "guest": "Hf", "share": 0.2, "nitrogen": 0}, "what": "one cell of amorphous Al₀.₈Hf₀.₂O₁.₆", "formula": "Al36Hf9O72", "method": "Quenched from the melt with the learned potential PET-MAD, which also gave the vibrations, and relaxed with its cell in r²SCAN (our DFT code). The gap with vibrations is from one snapshot, so its difference from the gap at rest is noisy. A gap is at Γ. It passes over one filled level for every 20 anions, and up to as many empty ones that are spread over fewer than ten atoms. Our DFT code is version 0.2.0, and VASP is version 6.6.1, in our patched build r10. PET-MAD gives forces in two ways, as the gradient of its energy and by a quicker direct prediction, which needn't agree with it. This cell was quenched with the gradient, and the glasses in the method's own check against measurements with the direct forces. The optical permittivity is from r²SCAN in VASP.", "check_against_measurements": {"summary": "This method failed its check, against 20 barriers for holes by photoemission on MoS₂ and WS₂ of one or more layers. A change of insulator was 1.31 eV off (root mean square), where 0.5 was allowed and predicting no change gives 1.28. The values were 1.0 eV off, and the worst, one each of TiO₂ and ZnO, 2.5 eV. Three changes of channel on silica were 0.95 eV off, against 0.57. Six conduction edges by internal photoemission were from 0.4 eV too low to 1.4 eV too high. These figures are from before hydrogen was tethered to the anions in the melt. The channel's gap, which the barrier for electrons subtracts, is unchecked, as are the density, the permittivity and the bonds.", "properties": {}}, "caveats": ["By our own rule, a cell is partly crystallised if its cations' strongest Bragg peak is over half a perfect crystal's. Glassy ones have 0.15 to 0.4 of it, and some lie between.", "The hybrid's gaps of these glasses can miss those of real films by about 2 eV either way. Silica's is 9.9 eV against a measured 8.9 (Afanas'ev and Stesmans, 2000)."], "quench_ps": 14.1, "partly_crystallised": false, "density_g_cm3": 4.714, "optical_permittivity_zz": 3.084, "gap_ev": {"r2scan": 4.752, "hse06": 5.842, "dielectric_dependent_pbe0": 7.328, "dielectric_dependent_pbe0_with_vibrations": 7.079}, "cations": {"Al": {"anions_around": 4.583, "median_bond_angstrom": 1.814}, "Hf": {"anions_around": 6.444, "median_bond_angstrom": 2.118}}, "largest_force_left_ev_angstrom": 0.053, "structure_from_learned_potential": {"lattice_angstrom": [[10.98, 0.0, 0.0], [0.0, 10.98, 0.0], [0.0, 0.0, 10.98]], "sites_fractional": [["O", 0.1954, 0.0145, 0.5184], ["O", 0.6157, 0.6131, 0.5085], ["O", 0.3902, 0.0029, 0.7021], ["O", 0.819, 0.502, 0.5733], ["Al", 0.5762, 0.2177, 0.9486], ["Al", 0.6348, 0.7727, 0.7894], ["Al", 0.624, 0.4655, 0.4403], ["Al", 0.842, 0.2964, 0.8867], ["O", 0.4244, 0.822, 0.9394], ["O", 0.6267, 0.7987, 0.3711], ["O", 0.6149, 0.381, 0.5885], ["Al", 0.28, 0.2272, 0.9424], ["Hf", 0.7903, 0.0004, 0.9736], ["O", 0.9892, 0.5466, 0.3211], ["Al", 0.765, 0.6559, 0.5541], ["Al", 0.699, 0.7948, 0.2312], ["Al", 0.2757, 0.6332, 0.6194], ["O", 0.2686, 0.4129, 0.9496], ["O", 0.7077, 0.4835, 0.3097], ["Al", 0.1872, 0.4065, 0.5354], ["O", 0.6346, 0.0029, 0.5988], ["Al", 0.4383, 0.3103, 0.265], ["O", 0.0271, 0.0436, 0.2919], ["Al", 0.7466, 0.408, 0.6768], ["O", 0.5908, 0.7313, 0.1238], ["O", 0.1294, 0.2077, 0.0062], ["Al", 0.9751, 0.245, 0.6467], ["Hf", 0.262, 0.1351, 0.657], ["O", 0.2629, 0.9544, 0.2824], ["O", 0.9112, 0.6852, 0.4947], ["O", 0.8514, 0.062, 0.166], ["O", 0.8367, 0.2836, 0.7247], ["O", 0.7963, 0.5272, 0.0421], ["Al", 0.9808, 0.549, 0.5856], ["O", 0.5864, 0.1594, 0.8056], ["O", 0.2093, 0.8517, 0.0636], ["O", 0.9839, 0.8953, 0.5872], ["O", 0.7534, 0.7599, 0.6792], ["O", 0.2437, 0.6504, 0.2162], ["Al", 0.132, 0.8658, 0.523], ["Al", 0.3217, 0.9319, 0.9896], ["Al", 0.6483, 0.4966, 0.9287], ["O", 0.2426, 0.7952, 0.6241], ["Hf", 0.9208, 0.5724, 0.9145], ["O", 0.6618, 0.1157, 0.038], ["O", 0.4864, 0.7643, 0.7234], ["O", 0.6543, 0.8886, 0.9028], ["O", 0.6835, 0.9242, 0.136], ["Al", 0.0861, 0.4304, 0.2872], ["O", 0.2201, 0.4447, 0.3793], ["Al", 0.556, 0.8678, 0.0358], ["Al", 0.5291, 0.0896, 0.6821], ["Hf", 0.0622, 0.0605, 0.8968], ["O", 0.9147, 0.308, 0.1282], ["O", 0.6993, 0.3282, 0.9608], ["O", 0.3743, 0.4347, 0.1859], ["O", 0.3364, 0.1804, 0.2756], ["O", 0.5733, 0.4772, 0.0787], ["Al", 0.933, 0.1883, 0.2459], ["Al", 0.4602, 0.3398, 0.5603], ["O", 0.4922, 0.4285, 0.8648], ["Al", 0.1911, 0.8092, 0.2315], ["O", 0.1425, 0.5661, 0.5717], ["Al", 0.4297, 0.6754, 0.8681], ["O", 0.8525, 0.9724, 0.7777], ["O", 0.8962, 0.1503, 0.9248], ["O", 0.0877, 0.8787, 0.8447], ["O", 0.7875, 0.2394, 0.2977], ["Al", 0.3415, 0.4286, 0.7937], ["O", 0.1253, 0.4425, 0.1321], ["O", 0.4275, 0.2489, 0.0117], ["O", 0.9151, 0.1492, 0.5378], ["Al", 0.3239, 0.5602, 0.331], ["Al", 0.0465, 0.3387, 0.0418], ["O", 0.5927, 0.6464, 0.8834], ["O", 0.0331, 0.3833, 0.594], ["Al", 0.5023, 0.7081, 0.4341], ["O", 0.4805, 0.383, 0.4064], ["O", 0.3219, 0.595, 0.7732], ["O", 0.9749, 0.391, 0.9082], ["O", 0.3614, 0.6317, 0.4818], ["O", 0.9682, 0.6239, 0.7358], ["Al", 0.2171, 0.5629, 0.0673], ["Al", 0.4969, 0.6053, 0.1425], ["Hf", 0.9426, 0.8107, 0.7522], ["Al", 0.4208, 0.4191, 0.0221], ["Al", 0.9729, 0.7035, 0.3391], ["Al", 0.0594, 0.7987, 0.0062], ["O", 0.7626, 0.4927, 0.8111], ["O", 0.2098, 0.2412, 0.5152], ["O", 0.898, 0.7568, 0.9284], ["Hf", 0.1765, 0.1229, 0.3657], ["Al", 0.392, 0.8587, 0.6378], ["O", 0.4389, 0.9794, 0.0955], ["O", 0.7488, 0.0035, 0.4034], ["Al", 0.396, 0.0299, 0.241], ["O", 0.0633, 0.2685, 0.3103], ["O", 0.46, 0.8584, 0.495], ["O", 0.8515, 0.8049, 0.2745], ["O", 0.9754, 0.9499, 0.0308], ["O", 0.5294, 0.0351, 0.327], ["Al", 0.5949, 0.9434, 0.4448], ["Hf", 0.7382, 0.3864, 0.1669], ["O", 0.0377, 0.7894, 0.1779], ["O", 0.0935, 0.6343, 0.9842], ["O", 0.381, 0.5996, 0.0201], ["Hf", 0.6805, 0.1034, 0.2336], ["O", 0.2587, 0.0583, 0.9116], ["O", 0.4725, 0.621, 0.2975], ["Al", 0.9466, 0.9287, 0.202], ["Hf", 0.829, 0.0049, 0.5697], ["O", 0.5817, 0.2653, 0.2064], ["O", 0.1133, 0.7879, 0.3859], ["O", 0.3352, 0.423, 0.6219], ["O", 0.4396, 0.1875, 0.5879], ["O", 0.0813, 0.1491, 0.732], ["O", 0.2994, 0.2638, 0.785]]}, "structure_after_r2scan": {"lattice_angstrom": [[10.93, 0.052, -0.279], [0.052, 11.07, -0.007], [-0.279, -0.007, 10.866]], "sites_fractional": [["O", 0.1964, 0.0141, 0.5224], ["O", 0.613, 0.6117, 0.514], ["O", 0.3999, 0.0016, 0.7047], ["O", 0.8212, 0.5039, 0.5755], ["Al", 0.5724, 0.2247, 0.9479], ["Al", 0.6384, 0.7681, 0.7928], ["Al", 0.6094, 0.4708, 0.434], ["Al", 0.8347, 0.305, 0.8809], ["O", 0.4217, 0.8227, 0.9356], ["O", 0.6328, 0.7965, 0.3793], ["O", 0.6129, 0.3801, 0.5799], ["Al", 0.2748, 0.227, 0.9403], ["Hf", 0.7832, 0.0139, 0.9727], ["O", 0.9855, 0.5481, 0.3136], ["Al", 0.7651, 0.6556, 0.5523], ["Al", 0.7, 0.8016, 0.2377], ["Al", 0.2786, 0.6352, 0.6151], ["O", 0.2665, 0.4178, 0.9468], ["O", 0.7059, 0.4817, 0.3157], ["Al", 0.1877, 0.4062, 0.5348], ["O", 0.6408, 0.0056, 0.5992], ["Al", 0.4319, 0.3072, 0.2602], ["O", 0.0295, 0.0438, 0.2924], ["Al", 0.7467, 0.4078, 0.6689], ["O", 0.5898, 0.7363, 0.1282], ["O", 0.1287, 0.2035, 0.0044], ["Al", 0.9759, 0.2485, 0.6414], ["Hf", 0.2635, 0.1315, 0.6644], ["O", 0.265, 0.9511, 0.2871], ["O", 0.9118, 0.6835, 0.4967], ["O", 0.8486, 0.0631, 0.1647], ["O", 0.837, 0.2818, 0.7158], ["O", 0.7981, 0.526, 0.0432], ["Al", 0.9829, 0.5472, 0.589], ["O", 0.5986, 0.1575, 0.8094], ["O", 0.2099, 0.8543, 0.0647], ["O", 0.9859, 0.8949, 0.5866], ["O", 0.754, 0.7569, 0.6822], ["O", 0.2467, 0.6492, 0.2163], ["Al", 0.1321, 0.868, 0.5232], ["Al", 0.3153, 0.9302, 0.9822], ["Al", 0.6506, 0.4942, 0.9332], ["O", 0.2468, 0.7962, 0.6239], ["Hf", 0.9244, 0.5711, 0.9206], ["O", 0.6519, 0.1191, 0.043], ["O", 0.4888, 0.761, 0.7222], ["O", 0.6545, 0.8879, 0.9041], ["O", 0.6786, 0.9288, 0.1415], ["Al", 0.0819, 0.4305, 0.2838], ["O", 0.2185, 0.4455, 0.3788], ["Al", 0.5541, 0.8724, 0.0359], ["Al", 0.5361, 0.0884, 0.683], ["Hf", 0.0504, 0.0579, 0.8885], ["O", 0.9157, 0.3065, 0.1302], ["O", 0.699, 0.3282, 0.9691], ["O", 0.3679, 0.4344, 0.1816], ["O", 0.3328, 0.1786, 0.2721], ["O", 0.575, 0.4782, 0.0843], ["Al", 0.9342, 0.1866, 0.2473], ["Al", 0.4574, 0.3372, 0.5584], ["O", 0.4932, 0.4226, 0.8684], ["Al", 0.1926, 0.8073, 0.2326], ["O", 0.1432, 0.5661, 0.5714], ["Al", 0.4315, 0.6763, 0.868], ["O", 0.865, 0.9769, 0.7763], ["O", 0.8886, 0.1571, 0.9225], ["O", 0.0881, 0.8745, 0.8473], ["O", 0.7917, 0.2389, 0.2988], ["Al", 0.3403, 0.4297, 0.7924], ["O", 0.1227, 0.4402, 0.1298], ["O", 0.4249, 0.2502, 0.0126], ["O", 0.9207, 0.1513, 0.5281], ["Al", 0.3276, 0.5534, 0.3307], ["Al", 0.0438, 0.3313, 0.0429], ["O", 0.5962, 0.6433, 0.8863], ["O", 0.0357, 0.3843, 0.5927], ["Al", 0.5025, 0.7099, 0.4363], ["O", 0.4656, 0.3865, 0.4031], ["O", 0.3245, 0.5946, 0.7713], ["O", 0.974, 0.39, 0.9076], ["O", 0.362, 0.634, 0.4793], ["O", 0.9708, 0.6189, 0.7399], ["Al", 0.2208, 0.5556, 0.0679], ["Al", 0.5025, 0.6089, 0.1441], ["Hf", 0.9426, 0.804, 0.7497], ["Al", 0.4212, 0.4209, 0.0224], ["Al", 0.9732, 0.7026, 0.3422], ["Al", 0.0592, 0.7996, 0.005], ["O", 0.7601, 0.4773, 0.8135], ["O", 0.2116, 0.2406, 0.5193], ["O", 0.8984, 0.7536, 0.9239], ["Hf", 0.18, 0.1237, 0.3682], ["Al", 0.3958, 0.8601, 0.636], ["O", 0.4333, 0.9803, 0.0928], ["O", 0.7492, 0.0025, 0.403], ["Al", 0.3917, 0.0282, 0.2389], ["O", 0.066, 0.2687, 0.3119], ["O", 0.462, 0.8596, 0.4934], ["O", 0.8559, 0.8083, 0.2754], ["O", 0.9676, 0.9519, 0.0263], ["O", 0.5281, 0.0353, 0.3278], ["Al", 0.5972, 0.943, 0.4466], ["Hf", 0.74, 0.3855, 0.1733], ["O", 0.0375, 0.7923, 0.1731], ["O", 0.0957, 0.6347, 0.9866], ["O", 0.3842, 0.6008, 0.0198], ["Hf", 0.678, 0.1049, 0.2373], ["O", 0.2538, 0.0581, 0.8981], ["O", 0.4789, 0.6137, 0.3009], ["Al", 0.9471, 0.9292, 0.1992], ["Hf", 0.8364, 0.0117, 0.5705], ["O", 0.579, 0.2675, 0.2147], ["O", 0.1134, 0.7867, 0.3867], ["O", 0.338, 0.4231, 0.6212], ["O", 0.4402, 0.187, 0.5919], ["O", 0.0797, 0.1508, 0.7296], ["O", 0.2967, 0.2676, 0.7845]]}, "run_times": ["r²SCAN and HSE06 on the channel in our DFT code, 2 runs (3 to 12 atoms): 22 to 28 s each on 16 vCPUs (AMD EPYC, Intel Xeon).", "melt and quench of the film with PET-MAD, 16 runs (142 atoms): 1,001 to 2,588 s each on 4 vCPUs (AMD EPYC, Intel Xeon).", "relaxation of the sheet on the film with PET-MAD and D3, 16 runs (178 atoms): 310 to 1,304 s each on 4 vCPUs (AMD EPYC, Intel Xeon).", "r²SCAN+rVV10 relaxation of the stack in our DFT code, 16 runs (178 atoms): 63 to 173 s each on 16 vCPUs (AMD EPYC, Intel Xeon).", "melt, quench and vibrations of the glass with PET-MAD, on its energy's gradient, 6 runs (117 atoms): 4,605 to 6,360 s each on 4 vCPUs (AMD EPYC).", "r²SCAN relaxation of the glass in our DFT code, 6 runs (117 atoms): 74 to 332 s each on 16 vCPUs (AMD EPYC).", "levels of the glass in our DFT code, once with HSE06 and twice with dielectric-dependent PBE0, 6 runs (117 atoms): 200 to 386 s each on 16 vCPUs (AMD EPYC)."]}